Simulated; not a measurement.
{"fragment": "AlH(N(CH3)2)2", "formula": "AlC4H13N2", "face": "Al₃Ti(110)", "about": "Part of a network of reactions for the thermal atomic layer deposition of Al3Ti on itself. The slab was cut from the crystal at rev-vdW-DF2's lattice (a = 3.833, c = 8.610 Å), and is 8.1 Å thick, with its lowest 57% of atoms held and Al outermost. In rev-vdW-DF2 it had the lowest surface energy of 23 endings of 9 low-index faces that aren't polar, each in its smallest cell, at chemical potentials midway between those of the film's equilibria with its two neighbouring solids. In rev-vdW-DF2's tests of this slab with Cl, CO and an adatom, a finer k-mesh than the energies' moved an energy of adsorption by up to 0.03 eV (1.9%), a wider cell (where the site was the same) by 0.007 eV (0.5%), and more held layers by 0.07 eV (4.5%), where the percentages are of those energies' mean size.", "method": "Plane-wave PAW DFT. rev-vdW-DF2 made the structures and vibrations, from starts that learned potentials proposed, and r²SCAN+rVV10, optB88-vdW and RPBE are single points on those structures. optB88-vdW is close kin to rev-vdW-DF2, so their agreement shows little, and RPBE has no dispersion, so it binds large fragments too weakly. A star marks what is adsorbed. Each fragment is alone in its cell on a clean face, where a film that grows is crowded and rough. Energies are electronic, with no zero-point energy unless they say so. The slab is Al66Ti18, with its lowest 48 atoms held, in a cell of 1.40 nm² by 25 Å, with a dipole correction. Its k-mesh is 2×2 shifted for structures and 3×3 shifted for energies, which are extrapolated from a Gaussian smearing of 0.2 eV. Each energy had a search for lower electronic states. rev-vdW-DF2's also tested for a magnet, and the other methods have spin only where it found one. Free molecules and solids were relaxed in rev-vdW-DF2 too, in cells and meshes of their own, and each method has one cutoff for them and the slab. Atoms count as bonded within 1.22 times the sum of their covalent radii plus 0.1 Å, and hollows of different stacking aren't told apart. Wavenumbers are with the slab held still, so by the reduced mass the stretch of a bond to one of its atoms is too low, by up to about half where that atom is much the lighter.", "search": "The learned potential PET-MAD relaxed 112 starts, which were made by docking it at random sites. It then tried 96 changes to the lowest. Another learned potential relaxed 144 more starts. DFT relaxed 2 of the proposed structures.", "known_errors": ["Against 9 binding energies of H, O and small molecules on Ru, Rh and Ir, derived from measurements, the mean absolute error was 0.33 eV (29% of the mean size) in rev-vdW-DF2, 0.49 (43%) in r²SCAN+rVV10, 0.33 (29%) in optB88-vdW and 0.29 (25%) in RPBE. In rev-vdW-DF2, all of them were too strong. RPBE's error is mostly that of NH₃ and two alkanes, which it binds too weakly or not at all. In rev-vdW-DF2, 7 differences between them of over 0.2 eV (0.61 on average) were 25% off, and 100% had the right sign. So rev-vdW-DF2 missed our pass mark (0.2 eV and 25%, with differences under 50% off and 85% right in sign). Trends between faces are barely tested. No measured case had a halogen, a precursor or a large ligand, or was on Mo or a compound.", "In all 26 whole reactions that were checked against tabulated enthalpies (of metal halides, carbonyls and RuO₄), all four methods put the way from the gaseous precursor to the film too far uphill, by a mean 1.6 to 1.9 eV a molecule (47% to 57% of the mean size). Their spread doesn't show this error, and how it's shared among the steps is unknown.", "A random 75 early fragments were searched again, about three times as hard and from another seed. In rev-vdW-DF2 that found a state over 0.1 eV lower (3% of a mean formation energy) in 6 of them, by at most 0.8 eV. The larger ones among them had had about 50 to 65 starts on PET-MAD, where later ones have 112."], "first_starts_that_became_something_else_on_PET-MAD": {"Al(N(CH3)2)2* + H*": 13}, "adsorption_energy_eV": {"reaction": "AlH(N(CH3)2)2(g) → AlH(N(CH3)2)2*", "rev-vdW-DF2": -2.81, "r²SCAN+rVV10": -3.07, "optB88-vdW": -2.79, "RPBE": -1.51, "range": "1.56 eV, 61% of their mean size (0.28 eV without RPBE)", "signs": "agree"}, "formation_energy_eV": {"reaction": "Al(solid) + 4 CH4(g) + 2 NH3(g) → AlH(N(CH3)2)2* + 4.5 H2(g)", "rev-vdW-DF2": 0.84, "r²SCAN+rVV10": 1.16, "optB88-vdW": 0.59, "RPBE": 3.05, "range": "2.46 eV, 174% of their mean size (0.57 eV without RPBE)", "signs": "agree"}, "desorption": {"about": "Whole, by detailed balance with an ideal gas, assuming that every collision sticks with no barrier, on 15 sites a nm². It may react sooner. The adsorbate's atoms vibrate harmonically on a rigid slab, with imaginary modes and those under 50 cm⁻¹ raised to that, which understates the entropy of what is loosely bound.", "°C": [200, 300, 400], "rev-vdW-DF2_zero_point_change_on_adsorbing_eV": 0.05, "free_energy_of_adsorption_at_10_Pa_eV": {"rev-vdW-DF2": [-1.25, -0.93, -0.62], "r²SCAN+rVV10": [-1.5, -1.19, -0.87], "optB88-vdW": [-1.23, -0.91, -0.6], "RPBE": [0.06, 0.37, 0.69]}, "log10_rate_constant_per_s": {"rev-vdW-DF2": [-9.4, -4.4, -0.9], "r²SCAN+rVV10": [-12.1, -6.6, -2.7], "optB88-vdW": [-9.2, -4.2, -0.7], "RPBE": [4.5, 7.1, 8.9], "range": [16.6, 13.7, 11.6], "range_without_RPBE": [2.9, 2.4, 2.0]}}, "in_rev-vdW-DF2": {"bonded": "Al to 4 Al and 1 Ti; N to 1 Al (×2); H to 1 Al", "bonds_to_the_slab_Å": {"Al1–Al(s)": [2.61, 2.73, 2.8, 3.16], "Al1–Ti(s)": [2.68], "N6–Al(s)": [2.1], "N15–Al(s)": [2.1], "H20–Al(s)": [1.77]}, "own_bonds_Å": {"Al1–N6": 1.97, "C2–N6": 1.48, "N6–C7": 1.48, "Al1–N15": 1.96, "C11–N15": 1.48, "N15–C16": 1.48, "Al1–H20": 1.78}, "bader_charge_e": -1.26, "bader_charges_e": {"Al1": 1.38, "C2": 0.3, "N6": -1.48, "C7": 0.29, "C11": 0.29, "N15": -1.49, "C16": 0.3}, "work_function_eV": {"clean": 4.3, "with_it": 3.53}, "d_band_centre_of_the_bonded_atoms_when_clean_eV": 1.23, "largest_move_of_a_slab_atom_Å": 0.21, "wavenumbers_cm-1": "83 93 109 125 138 157 188 190 203 228 248 249 260 272 303 347 354 406 416 490 532 706 882 893 1020 1021 1074 1075 1092 1096 1133 1136 1148 1203 1204 1235 1382 1383 1408 1410 1413 1418 1434 1435 1437 1438 1450 1455 2875 2886 2891 2895 2926 2942 2944 2947 2953 2971 2996 3015", "poses_and_their_eV_above_it_on_the_structures_mesh": [["Al to 4 Al and 1 Ti; N to 1 Al (×2); H to 1 Al", 0.0], ["Al to 4 Al and 1 Ti; N to 1 Al (×2)", 0.19]], "structure_Å": "Al1 0.00 0.00 1.30; C2 1.04 -2.19 3.07; H3 0.79 -1.76 4.05; H4 1.89 -2.88 3.20; H5 0.19 -2.76 2.70; N6 1.41 -1.12 2.11; C7 2.58 -0.40 2.64; H8 2.36 0.04 3.62; H9 2.88 0.41 1.95; H10 3.45 -1.08 2.76; C11 -2.18 1.22 2.83; H12 -1.99 0.71 3.79; H13 -2.80 0.56 2.20; H14 -2.74 2.14 3.03; N15 -0.91 1.53 2.14; C16 -0.09 2.39 3.00; H17 -0.59 3.35 3.19; H18 0.88 2.61 2.53; H19 0.11 1.91 3.98; H20 -1.18 -1.29 1.68; Ti(s) 0.26 0.23 -1.35; Al(s) -1.19 -1.94 0.03; Al(s) 1.62 2.32 -0.10; Al(s) 1.66 -1.85 0.16; Al(s) -1.13 2.31 0.20"}, "run_times": ["a search for a fragment's poses with the learned potential PET-MAD (104 atoms): 736 s on 16 vCPUs (AMD EPYC).", "relaxations with a learned potential, and not DFT (104 atoms): 23 s on one shared H100.", "rev-vdW-DF2 relaxation of a slab, 3 runs (84 to 104 atoms): 22 to 142 s each on 16 vCPUs (AMD EPYC, Intel Xeon).", "rev-vdW-DF2 single point on a slab, with a search for lower electronic states, 3 runs (84 to 104 atoms): 16 to 228 s each on 16 vCPUs (AMD EPYC).", "r²SCAN+rVV10 single point on a slab, with a search for lower electronic states, 2 runs (84 to 104 atoms): 87 to 123 s each on 16 vCPUs (AMD EPYC).", "optB88-vdW single point on a slab, with a search for lower electronic states, 2 runs (84 to 104 atoms): 23 to 43 s each on 16 vCPUs (AMD EPYC).", "RPBE single point on a slab, with a search for lower electronic states, 2 runs (84 to 104 atoms): 21 to 28 s each on 16 vCPUs (AMD EPYC).", "rev-vdW-DF2 force constants of an adsorbate by finite differences in the DFT code, 4 runs (104 atoms): 337 to 1,331 s each on 16 vCPUs (AMD EPYC, Intel Xeon)."]}